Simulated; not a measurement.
{"formula": "Hf2ZrIrAg2Al3", "space_group": "Amm2", "property": "plasma frequency and Fermi velocity", "method": {"name": "r²SCAN", "program": "The DFT code and BoltzTraP2 26.3.1", "known_error": "In our tests on 28 metals, its plasma frequencies missed the measured ones by 13% in the median and were mostly too high, most of all in the magnets Fe and FeSn, at 1.7 and 2.6 times the measured."}, "notes": ["BoltzTraP2 interpolated the bands from 225 irreducible k-points. The sums over the Fermi surface are at 300 K, without spin–orbit coupling. The plasma frequency is Drude's, unscreened. All electrons are taken to have one mean free path λ, which isn't calculated. Correlations that make electrons heavier are left out."], "values": {"plasma_frequency_eV": 3.04, "rms_fermi_velocity_1e5_m_per_s": 3.34, "resistivity_times_mean_free_path_1e-16_ohm_m2": 19.3, "lowest_plasma_frequency_eV": 2.7, "highest_plasma_frequency_eV": 3.62, "resistivity_times_mean_free_path_along_best_axis_1e-16_ohm_m2": 14.8, "resistivity_times_mean_free_path_along_worst_axis_1e-16_ohm_m2": 23.0}, "structure": {"cell": {"a": 4.186, "b": 11.633, "c": 6.656}, "sites": [["Hf", "4d", 0, 0.2027, 0], ["Zr", "2a", 0, 0, 0.3892], ["Ir", "2a", 0, 0, 0.8026], ["Ag", "4e", 0.5, 0.1689, 0.2968], ["Al", "2b", 0.5, 0, 0.0371], ["Al", "4e", 0.5, 0.1182, 0.678]], "relaxed_in": "r²SCAN", "starting_structure": "a calculated one from the Open Quantum Materials Database"}, "ground_state": {"method": "r²SCAN", "program": "dft", "energy_above_hull_meV_per_atom": 71, "magnetic_order": "none"}, "notes_on_the_results": {"notes": ["The plasma frequency is 3.62 eV along a, 2.71 along b and 2.70 along c, with a root mean square of 3.04. On their own k-mesh, these sums have 0.57 states per eV and atom at the Fermi level.", "The resistivity times λ is 14.8 × 10⁻¹⁶ Ω m² along a, 22.4 along c and 23.0 along b, with a harmonic mean of 19.3."]}, "run_times": {"this_property": ["r²SCAN single point with band energies (9 atoms, 288 k-points, bands at 96 k-points): 36 s on 4 vCPUs (AMD EPYC).", "r²SCAN single point with band energies, 2 runs (9 atoms, 288 k-points): 15 s (bands at 225 k-points) and 30 s (bands at 320 k-points) on 16 vCPUs (AMD EPYC).", "BoltzTraP2, band interpolation and Boltzmann transport, 2 runs (9 atoms, 6 bands): 3 s (96 irreducible k-points) and 3 s (225 irreducible k-points) on 4 vCPUs (Intel Xeon).", "Together these used 15 vCPU-minutes."]}}